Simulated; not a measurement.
{"formula": "Ba2SrTeO6", "space_group": "R-3", "property": "shifts of the vibrations at Γ with pressure", "method": {"name": "harmonic modes at Γ, from force constants by perturbation theory in r²SCAN, in cells with 2% less and more volume, with the shape and atoms relaxed", "program": "The DFT code, with our own scripts for the modes and their slopes", "known_error": "In our tests on 14 insulators without moments, half of 62 measured slopes, all under 10 cm⁻¹ per GPa, were met within 0.4, and nine in ten within 1.1."}, "notes": ["A Grüneisen parameter is −d ln ν/d ln V, and a slope is that times the frequency over the bulk modulus, both at zero pressure and 0 K.", "Under 50 cm⁻¹ neither a Grüneisen parameter nor a slope counts as a value, since a small error in the forces can change them much.", "In our tests, two codes' Grüneisen parameters differed by up to 0.15 for lines above 170 cm⁻¹, and mostly by up to 0.4 for those from 90 to 150, and none under 90 was compared. For a line near 90 cm⁻¹ that pressure softens fast, they were −5.9 and −4.4.", "Polar modes are taken at their transverse frequencies.", "The values leave out spin–orbit coupling.", "The remaining notes are on the crystal's structure and ground state.", "The gap in r²SCAN is typically 20 to 30% too narrow, by our tests."], "structure": {"cell": {"a": 6.113, "c": 14.745}, "sites": [["Ba", "6c", 0, 0, 0.2516], ["Sr", "3a", 0, 0, 0], ["Te", "3b", 0, 0, 0.5], ["O", "18f", 0.0399, 0.4721, 0.2422]], "relaxed_in": "r²SCAN", "starting_structure": "a calculated one from the Materials Project"}, "values": {"highest_mode_slope_cm-1_per_GPa": 7.7, "highest_mode_gruneisen_parameter": 1.16, "least_gruneisen_parameter_of_modes_from_50_cm-1": 0.33, "modes": [{"frequency_cm-1": 35, "symmetry": "Eg", "allowed_in": "Raman", "gruneisen_parameter": null, "slope_cm-1_per_GPa": null, "kinetic_energy_and_motion": "O 91%; turns TeO₆ groups"}, {"frequency_cm-1": 90, "symmetry": "Ag", "allowed_in": "Raman", "gruneisen_parameter": 2.8, "slope_cm-1_per_GPa": 2.3, "kinetic_energy_and_motion": "Ba 99%"}, {"frequency_cm-1": 95, "symmetry": "Au", "allowed_in": "infrared", "gruneisen_parameter": 3.9, "slope_cm-1_per_GPa": 3.4, "kinetic_energy_and_motion": "Ba 52%, O 23%, Te 19%"}, {"frequency_cm-1": 108, "symmetry": "Eg", "allowed_in": "Raman", "gruneisen_parameter": 2.0, "slope_cm-1_per_GPa": 2.0, "kinetic_energy_and_motion": "Ba 91%"}, {"frequency_cm-1": 114, "symmetry": "Eu", "allowed_in": "infrared", "gruneisen_parameter": 2.8, "slope_cm-1_per_GPa": 2.9, "kinetic_energy_and_motion": "Ba 52%, Te 20%, O 18%"}, {"frequency_cm-1": 145, "symmetry": "Ag", "allowed_in": "Raman", "gruneisen_parameter": 1.6, "slope_cm-1_per_GPa": 2.1, "kinetic_energy_and_motion": "O 100%; turns TeO₆ groups"}, {"frequency_cm-1": 185, "symmetry": "Au", "allowed_in": "infrared", "gruneisen_parameter": 1.51, "slope_cm-1_per_GPa": 2.6, "kinetic_energy_and_motion": "Sr 76%, O 17%"}, {"frequency_cm-1": 193, "symmetry": "Eu", "allowed_in": "infrared", "gruneisen_parameter": 1.87, "slope_cm-1_per_GPa": 3.3, "kinetic_energy_and_motion": "Sr 73%, O 18%"}, {"frequency_cm-1": 248, "symmetry": "Eu", "allowed_in": "infrared", "gruneisen_parameter": 0.59, "slope_cm-1_per_GPa": 1.3, "kinetic_energy_and_motion": "O 97%; bends TeO₆ groups"}, {"frequency_cm-1": 286, "symmetry": "Au", "allowed_in": "infrared", "gruneisen_parameter": 0.95, "slope_cm-1_per_GPa": 2.5, "kinetic_energy_and_motion": "O 97%; bends TeO₆ groups"}, {"frequency_cm-1": 363, "symmetry": "Au", "allowed_in": "infrared", "gruneisen_parameter": 0.33, "slope_cm-1_per_GPa": 1.1, "kinetic_energy_and_motion": "O 55%, Te 43%; bends TeO₆ groups"}, {"frequency_cm-1": 372, "symmetry": "Eu", "allowed_in": "infrared", "gruneisen_parameter": 0.42, "slope_cm-1_per_GPa": 1.4, "kinetic_energy_and_motion": "O 59%, Te 40%; bends TeO₆ groups"}, {"frequency_cm-1": 382, "symmetry": "Ag", "allowed_in": "Raman", "gruneisen_parameter": 0.44, "slope_cm-1_per_GPa": 1.6, "kinetic_energy_and_motion": "O 100%; bends TeO₆ groups"}, {"frequency_cm-1": 396, "symmetry": "Eg", "allowed_in": "Raman", "gruneisen_parameter": 0.56, "slope_cm-1_per_GPa": 2.0, "kinetic_energy_and_motion": "O 100%; bends TeO₆ groups"}, {"frequency_cm-1": 595, "symmetry": "Eg", "allowed_in": "Raman", "gruneisen_parameter": 1.54, "slope_cm-1_per_GPa": 8.4, "kinetic_energy_and_motion": "O 100%; stretches Te–O antisymmetrically"}, {"frequency_cm-1": 631, "symmetry": "Au", "allowed_in": "infrared", "gruneisen_parameter": 1.44, "slope_cm-1_per_GPa": 8.3, "kinetic_energy_and_motion": "O 91%; stretches Te–O antisymmetrically"}, {"frequency_cm-1": 636, "symmetry": "Eu", "allowed_in": "infrared", "gruneisen_parameter": 1.45, "slope_cm-1_per_GPa": 8.5, "kinetic_energy_and_motion": "O 91%; stretches Te–O antisymmetrically"}, {"frequency_cm-1": 727, "symmetry": "Ag", "allowed_in": "Raman", "gruneisen_parameter": 1.16, "slope_cm-1_per_GPa": 7.7, "kinetic_energy_and_motion": "O 100%; stretches Te–O symmetrically"}], "bulk_modulus_GPa": 109, "percent_change_of_axes_for_1_percent_of_volume": {"a": 0.32, "c": 0.37}}, "ground_state": {"method": "r²SCAN", "program": "dft", "energy_above_hull_meV_per_atom": 0, "magnetic_order": "none"}, "notes_on_the_results": {"notes": ["A separate calculation of its harmonic spectrum, by frozen waves, found no imaginary mode at its own wavevectors."]}, "run_times": {"this_property": ["r²SCAN relaxation in a fixed cell, 3 runs (10 atoms, 6×6×6 k-mesh): from 6 s (1 step) to 30 s (3 steps) on 4 vCPUs, summing to 52 s.", "r²SCAN relaxation in a fixed cell, 2 runs (10 atoms, 6×6×6 k-mesh, 2 steps): 6 to 9 s each on 16 vCPUs (AMD EPYC).", "r²SCAN DFPT Γ-point phonons with their ground state, 3 runs (10 atoms, 4×4×4 k-mesh): 15 to 17 s each on 16 vCPUs (AMD EPYC), summing to 48 s.", "Together these used 20 vCPU-minutes."]}}